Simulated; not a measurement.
{"formula": "Pd5GeAs", "space_group": "P4/mmm", "property": "optical response and colour of a metal", "method": {"name": "r²SCAN", "program": "dft", "known_error": "In our tests on 21 metals, its reflectance near 633 nm missed the measured one by 4 percentage points in the median, but by 19 to 28 in copper, TiN and AuAl₂, and in an earlier test by 38 in VN."}, "notes": ["The spectrum is that of independent particles, without local fields or spin–orbit coupling. The free electrons' damping isn't calculated, but taken as 0.1 eV. The transitions between bands are smeared by 0.1 eV, and their lifetimes, which would smooth peaks and dips, are left out.", "A reflectance is a flat surface's at normal incidence, and the colour is that of its mirror reflection in daylight. They and ε are means over polarisations. The film is free-standing and has that mean ε, and the sunlight is AM1.5G. The sphere is far smaller than the wavelength, and a value for a range is a mean over photon energy.", "The lowest plasmon is taken as the first energy at which ε₁ rises through zero with an ε₂ under 2, or under 5 if that zero is sharp."], "values": {"unscreened_plasma_energy_of_free_electrons_eV": 4.04, "least_unscreened_plasma_energy_over_polarisations_eV": 3.89, "polarisation_of_plasmon_and_onset": "along c", "lowest_plasmon_eV": null, "interband_onset_eV": null, "reflectance_percent": {"450 nm": 55, "550 nm": 63, "633 nm": 67, "650 nm": 65}, "permittivity_at_633_nm": {"ε1": -9.4, "ε2": 33}, "interband_ε2": {"0.5 eV": 32, "0.75 eV": 35, "1 eV": 40, "1.25 eV": 31, "1.5 eV": 34, "2 eV": 30, "3 eV": 12, "5 eV": 6.9}, "plasmonic_quality_−ε1/ε2_at_633_nm": 0.29, "colour_CIELAB": {"L*": 84, "a*": -1, "b*": 8, "C*": 8}, "sunlight_absorbed_by_an_opaque_piece_percent": 39, "daylight_through_a_10_nm_film_percent": 20, "width_of_hyperbolic_range_eV": 0.0, "absorption_of_a_small_sphere_in_water_um2_per_um3": {"400 to 700 nm": 16, "700 to 1350 nm": 3.8}, "mean_interband_ε2_from_800_to_2500_nm": 35}, "structure": {"cell": {"a": 3.951, "c": 6.968}, "sites": [["Pd", "1a", 0, 0, 0], ["Pd", "4i", 0, 0.5, 0.2791], ["Ge", "1c", 0.5, 0.5, 0], ["As", "1b", 0, 0, 0.5]], "relaxed_in": "r²SCAN", "starting_structure": "a calculated one from the Alexandria database"}, "ground_state": {"method": "r²SCAN", "program": "dft", "energy_above_hull_meV_per_atom": 57, "magnetic_order": "none"}, "notes_on_the_results": {"notes": ["The free electrons' plasma energy is 4.04 eV (3.9 across c and 4.3 along c). The plasmon is given for light polarised along c, where the crystal conducts best. That polarisation's ε₁ first rises through zero at 0.61 eV, but with an ε₂ of 33 that is too damped to count as a plasmon. That polarisation has no plasmon up to 24 eV.", "Up to 8 eV, the mean ε₂ of the transitions between bands has a local peak of 39 at 1.0 eV. For light polarised along c, the ε₂ of the transitions between bands is already over 1 at 0.3 eV, the lowest energy that is looked at, so no onset is given.", "The absorption of a small sphere of it in water has no strong, clear peak between 0.5 and 5 eV, but rises to 59 μm² per μm³ by 5 eV. The sphere's plasmon needs ε₁ near −3.5 and a small ε₂.", "From 5.97 eV to 7.09 eV, ε₁ is negative for one polarisation and positive for another, and that is the widest of several such stretches. But to count as hyperbolic it has to be larger in size than ε₂ in both, and no such range is 0.05 eV wide. Within that stretch it comes nearest at 6.15 eV, where ε is 0.51 + 4.9i across c and −0.64 + 5.8i along c."]}, "run_times": {"this_property": ["r²SCAN single point with independent-particle optics (7 atoms, 512 k-points, 122 bands, k·p interpolation between the k-points): 73 s on 4 vCPUs (AMD EPYC)."]}}